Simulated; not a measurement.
{"formula": "RhPdPt4", "space_group": "Fddd", "property": "magnetic ordering temperature, exchange couplings and magnons", "method": {"name": "r²SCAN linear response, with a classical Monte Carlo", "program": "The DFT code and UppASD 6.0.2"}, "notes": ["The spins are turned slightly, with all the electrons free to relax, and the energy is mapped on E = −Σ J e·e over pairs of unit vectors, so a positive J favours parallel spins.", "The Curie–Weiss temperature is much rougher than an ordering temperature, and can have the wrong sign where couplings compete.", "A coupling's neighbours are the number of such pairs that an atom of its first site has, on average.", "An element's sites are numbered as they come in the structure.", "The values leave out spin–orbit coupling.", "The remaining notes are on the crystal's structure and ground state.", "The magnetic orders were compared without spin–orbit coupling, which is strong on Rh, and can change which is lowest.", "r²SCAN can give a metal moments that are too large, or that the real one lacks, and can choose the wrong order."], "caution": "Some of these results are doubtful; see the notes after them.", "structure": {"origin_choice": 2, "cell": {"a": 5.519, "b": 7.856, "c": 16.618}, "sites": [["Rh", "8a", 0.125, 0.125, 0.125], ["Pd", "8b", 0.125, 0.125, 0.625], ["Pt", "16g", 0.125, 0.125, 0.2911], ["Pt", "16g", 0.125, 0.125, 0.4569]], "relaxed_in": "r²SCAN", "starting_structure": "a calculated one from the Alexandria database"}, "values": {"curie_temperature_K": null, "mean_field_temperature_K": 374, "curie_weiss_temperature_K": 330, "model_keeps_the_order": true, "magnon_bandwidth_meV": 696, "mean_spins_with_what_they_induce_μB": {"Rh": 0.95, "Pd": 0.31, "Pt1": 0.3, "Pt2": 0.37}, "chief_couplings": [{"pair": "Pt1–Pt2", "distance_Å": 2.76, "neighbours": 3, "J_meV": 5.8}, {"pair": "Pt1–Pt2", "distance_Å": 2.78, "neighbours": 2, "J_meV": 5.4}, {"pair": "Rh–Pd", "distance_Å": 2.76, "neighbours": 2, "J_meV": 11.7}, {"pair": "Rh–Pt2", "distance_Å": 2.76, "neighbours": 4, "J_meV": 13.1}, {"pair": "Pd–Pt2", "distance_Å": 2.76, "neighbours": 4, "J_meV": 5.9}, {"pair": "Rh–Pt1", "distance_Å": 2.76, "neighbours": 2, "J_meV": 9.1}, {"pair": "Rh–Pt1", "distance_Å": 2.78, "neighbours": 4, "J_meV": 9.9}, {"pair": "Pt1–Pt1", "distance_Å": 2.76, "neighbours": 2, "J_meV": 3.9}, {"pair": "Pt2–Pt2", "distance_Å": 2.79, "neighbours": 2, "J_meV": 9.0}]}, "ground_state": {"method": "r²SCAN", "program": "dft", "energy_above_hull_meV_per_atom": 14, "magnetic_order": "ferromagnetic"}, "notes_on_the_results": {"notes": ["In this calculation it is a metal.", "All of one atom's couplings add up to: Rh +142, Pd +71.7, Pt1 +67.5, Pt2 +97.2 meV. The model fades them out between 12 and 24 Å, and each sum is of the faded ones, though the chief couplings are given whole.", "This order isn't quite stable in the model, but cooling it in UppASD finds nothing that is lower by a thousandth of its energy.", "In a classical Monte Carlo (UppASD) it orders at 253 K, against 374 K in mean field. In one direction the order has next to no stiffness, so the Monte Carlo's figure depends much on the shape of the sample that was simulated, and isn't given as a value.", "The magnons are from linear spin-wave theory without anisotropy, and the long waves depend too much on distant couplings to be settled. The higher magnons would be broadened by the electrons' spin flips. The model holds these small moments at a fixed size, so its magnons may be far off.", "The response is on a k-mesh of 495 points, with a smearing of 0.1 eV.", "A metal's distant couplings converge slowly. In our test on 142 metals of up to 16 atoms, by the force theorem, a k-mesh 1.5 times as fine, with the couplings faded out by 36 Å, changed the mean-field temperature by a median 1%. It changed those stiffnesses and magnon speeds that we would give as values by a median 3%, and one in ten by over 14%, and it reversed the order's stability against small turns in 9 of the metals."]}, "run_times": {"this_property": ["r²SCAN single point (12 atoms, 96 k-points, spin-polarised, light settings): 52 s on 4 vCPUs (Intel Xeon).", "r²SCAN single point with exchange couplings (12 atoms, 495 k-points, spin-polarised): 19 min on 16 vCPUs (Intel Xeon).", "UppASD, classical Heisenberg Monte Carlo temperature scan with the model's ground state and spin waves (12 spins and 23,272 couplings per cell, supercells of some thousands of spins): 72 min on 4 vCPUs (Intel Xeon).", "Together these used 9.9 vCPU-hours."]}}